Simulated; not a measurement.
{"formula": "Na3NiCo3O8", "space_group": "R-3m", "property": "refractive index and optical absorption", "method": {"name": "r²SCAN+U by independent particles, moved to HSE06's gap, without excitons, local fields, phonons or spin–orbit coupling", "program": "dft"}, "notes": ["If this gap lies between the filled and the empty d levels of Co and Ni, HSE06 may overstate it, since in pyrite it sets such levels over 1 eV farther apart than GW does (Zhang and Jiang, 2021, Front. Chem. 9, 747972). The onsets would then be too high, and the index too low.", "The onsets share the error of HSE06's gap. In our tests on eight compounds of Cr, Fe, Co or Ni without moments, HSE06's gap was always wider than the measured one, by 0.5 to 2.3 eV, about as much as it lay above plain r²SCAN's.", "Coordinates of k are in the reciprocal axes of the conventional cell.", "The remaining notes are on the crystal's structure and ground state.", "In a compound of low-spin Fe, Co or Ni without moments, the gap in r²SCAN+U can be too wide as well as too narrow."], "caution": "Some of these results are doubtful; see the notes after them.", "values": {"refractive_index_at_long_wavelengths": 2.3, "electronic_permittivity": 5.27, "refractive_index_at_589_nm": 2.48, "refractive_index_at_589_nm_by_polarisation": {"across c": 2.62, "along c": 2.17}, "birefringence_at_long_wavelengths": 0.36, "birefringence_at_589_nm": 0.45, "abbe_number": null, "onset_of_direct_absorption_at_1_per_μm_eV": 2.66, "onset_above_band_gap_eV": 0.04, "onset_of_direct_absorption_at_10_per_μm_eV": 2.9, "direct_absorption_at_589_nm_per_μm": 0, "efficiency_of_an_ideal_solar_cell_0.5_μm_thick_by_direct_absorption_percent": 9.2}, "structure": {"cell": {"a": 5.668, "c": 15.905}, "sites": [["Na", "9d", 0.5, 0, 0.5], ["Ni", "3a", 0, 0, 0], ["Co", "9e", 0.5, 0, 0], ["O", "6c", 0, 0, 0.2701], ["O", "18h", 0.1637, 0.8363, 0.0615]], "relaxed_in": "r²SCAN+U (U = 2.4 eV on Ni and 2.3 eV on Co)", "starting_structure": "a calculated one, made by putting other elements into a structure from the Materials Project or the Crystallography Open Database and relaxing it with the learned potential PET-OMat"}, "ground_state": {"method": "r²SCAN+U", "program": "dft", "energy_above_hull_meV_per_atom": 0, "magnetic_order": "none"}, "notes_on_the_results": {"notes": ["The shift to HSE06's gap, of 1.15 eV, is probably set by d or f levels. It would then be false for the other transitions, and this spectrum far from the real one.", "Every transition is moved up by 1.15 eV, which makes the least direct gap 2.64 eV, as in HSE06. That is also its band gap, to within 0.02 eV.", "The transition across r²SCAN+U's least direct gap, at the zone-boundary point k = (0, 0.5, 1), is weak: its Kane energy 2|p|²/m is 0.07 eV, as a mean over polarisations (0.03 across c and 0.16 along c). The first transition at that point whose mean Kane energy is 1 eV or more lies 2.54 eV higher.", "Some polarisation reaches 1 per μm at 2.64 eV, and at 2.72 eV all of them do, a spread of 0.08 eV. By axis, it is first reached at 2.72 eV across c and 2.64 eV along c.", "Up to 10 eV, the mean ε₂, smoothed by 0.1 eV, has 5 peaks, of which the lowest in energy and the most prominent are 3.3 at 3.3 eV, 4.9 at 4.1 eV, 7.8 at 5.4 eV and 5.5 at 7.0 eV.", "The mean index rises by 0.2253 from 656 to 486 nm, for an Abbe number of 6.6, which doesn't count, since the crystal absorbs at or near those wavelengths.", "Sunlight (AM1.5G) offers 4.8 mA/cm² above the band gap of 2.62 eV, of which a film 500 nm thick on a mirror, with no reflection at its front, absorbs 4.3. With only the radiative loss of a perfect absorber with that gap, a film's efficiency would be 9.2%."], "on_the_method": {"known_error": "In our test on pyrite, in which so large a shift was set by d levels, this method put the edge of absorption over 1 eV too high."}}, "run_times": {"this_property": ["HSE06 single point with band energies (15 atoms, 100 k-points, bands at 3 k-points): 29 s on 16 vCPUs (Intel Xeon).", "r²SCAN+U single point with independent-particle optics (15 atoms, 320 k-points, 129 bands, k·p interpolation between the k-points): 56 s on 4 vCPUs (AMD EPYC).", "r²SCAN+U single point with independent-particle optics (15 atoms, 320 k-points, 1 k-point for the optics, 39 empty bands): 23 s on 4 vCPUs (AMD EPYC).", "Together these used 13 vCPU-minutes."]}}